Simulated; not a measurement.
{"formula": "CaMn(PO4)2", "space_group": "C2/m", "property": "lattice thermal conductivity", "of": {"temperature_K": 300}, "method": {"name": "harmonic phonons by finite displacements in r²SCAN+U", "program": "Our DFT code for the forces and phonopy 4.13 for the interpolation, with our own scripts for the force constants and sums", "known_error": "In our tests of r²SCAN, 11 of 136 crystals with a measured structure had an imaginary mode, and in 7 crystals whose lowest mode was at 20i to 73i cm⁻¹, VASP's lay within 9 cm⁻¹ of it."}, "notes": ["Its magnetic state has less symmetry than its space group, as has any distortion that comes with it, which can split modes, and where it makes two kinds of one named point, the softer is listed.", "Wavevectors q are in the reciprocal axes of the conventional cell.", "The remaining notes are on the crystal's structure and ground state.", "In our tests on oxides, the gap in r²SCAN with a U missed measured ones by 0.5 eV on average, and was about as often too wide as too narrow.", "r²SCAN+U can choose the wrong magnetic order, or give one to a crystal that really has none."], "caution": "Some of these results are doubtful; see the notes after them.", "values": {"conductivity_W_per_m_K": null}, "structure": {"cell": {"a": 7.771, "b": 5.142, "c": 6.946, "beta": 92.45}, "sites": [["Ca", "2a", 0, 0, 0], ["Mn", "2c", 0, 0, 0.5], ["P", "4i", 0.3637, 0, 0.7163], ["O", "4i", 0.2356, 0, 0.5435], ["O", "4i", 0.2932, 0, 0.9141], ["O", "8j", 0.0201, 0.2528, 0.3003]], "relaxed_in": "r²SCAN+U (U = 1.7 eV on Mn)", "starting_structure": "a calculated one from the Open Quantum Materials Database"}, "ground_state": {"method": "r²SCAN+U", "program": "our DFT code", "energy_above_hull_meV_per_atom": 0, "magnetic_order": "antiferromagnetic"}, "notes_on_the_results": {"notes": ["No conductivity was calculated, since the Boltzmann equation needs every phonon to be real.", "There are imaginary modes at 2 of the 8 wavevectors that were calculated. The lowest calculated mode is 71i cm⁻¹ at q = (0, 0, 1/2). It has 53% of its kinetic energy on O and 47% on Ca. Ca moves furthest. So the crystal would distort at 0 K, unless zero-point motion prevents it. Heat can make such a structure stable, which harmonic phonons can't show."]}, "run_times": {"this_property": ["Our DFT code, r²SCAN+U single point, 178 runs (spin-polarised): from 12 s (24 atoms, 96 k-points) to 49 s (48 atoms, 48 k-points) on 16 vCPUs (AMD EPYC), summing to 92 min.", "Our DFT code, PBEsol+U single point, 2 runs (24 atoms, spin-polarised): 8 s (45 k-points) and 22 s (160 k-points) on 16 vCPUs (AMD EPYC).", "Our DFT code, PBEsol+U relaxation (24 atoms, 45 k-points, spin-polarised, 6 steps): 16 s on 16 vCPUs (AMD EPYC).", "Our DFT code, PBEsol+U single point with band energies, 3 runs (24 atoms, 160 k-points, spin-polarised): from 21 s (bands at 30 k-points) to 31 s (bands at 169 k-points) on 16 vCPUs (AMD EPYC), summing to 77 s.", "Our DFT code, PBEsol+U DFPT permittivity and Born charges with their ground state (24 atoms, 96 k-points, further k-points of its own for the field's response, spin-polarised): 58 s on 16 vCPUs (AMD EPYC).", "phonopy, phonon spectrum and thermal properties from given force constants (12 atoms): 7 s on 4 vCPUs (AMD EPYC).", "phonopy, phonon density of states from given force constants (12 atoms): 4 s on 4 vCPUs (AMD EPYC).", "Together these used 25 vCPU-hours."]}}